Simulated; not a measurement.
{"formula": "NiPdTeO6", "space_group": "P4_2nm", "property": "electric field gradients and quadrupole couplings", "method": {"name": "r²SCAN+U (U = 2.4 eV on Ni)", "program": "our DFT code", "known_error": "In our tests on 74 crystals, none a known magnet or with a U, 83 quadrupole couplings lay typically 10% from the measured ones, but small ones can be far off, and in four salts with nearly degenerate d orbitals Fe's Mössbauer splittings were mostly 1.6 to 3 times too large."}, "notes": ["The gradients are for atoms at rest. Vzz is the tensor's principal value of largest size. A coupling is the size of eQVzz/h, for the isotope's tabulated quadrupole moment Q (Stone, IAEA, INDC(NDS)-0833, 2021). A site's number counts its element's sites in the structure's order.", "Spin–orbit coupling is left out, which can move the gradients at and beside Te. In our tests it moved some heavy elements' by next to nothing, and Bi's in Bi₂Se₃ by over half.", "The gradient at Ni is less sure than the known error says. In our repeats of gradients over 0.3 × 10²¹ V/m² that passed our other checks, our DFT code's and VASP's sizes differed by over a quarter at 17 of 48 sites of Ni and 12 of 44 of Ir, against 4% of all others.", "The gradients are those of the magnetic state, whose order, uneven filling of the orbitals or slight distortion can give a site a gradient or an asymmetry that the structure's symmetry forbids. Where it makes a site's atoms differ, the largest is given. An NQR line leaves out the hyperfine field of that order, which would split it.", "The remaining notes are on the crystal's structure and ground state.", "In our tests on oxides of divalent Mn or Ni, the gap in r²SCAN with a U was mostly too narrow, by up to 1.8 eV.", "r²SCAN+U can choose the wrong magnetic order, or give one to a crystal that really has none."], "caution": "Some of these results are doubtful; see the notes after them.", "values": {"sites": {"Ni": {"Vzz_1e21_V_per_m2": -0.83, "asymmetry": 0.38, "isotope": "61Ni", "quadrupole_coupling_size_MHz": 3.27, "highest_NQR_line_MHz": 1.67}, "Pd": {"Vzz_1e21_V_per_m2": null}, "Te": {"Vzz_1e21_V_per_m2": -2.51, "asymmetry": 0.68}, "O1": {"Vzz_1e21_V_per_m2": -16.0, "asymmetry": 0.49, "Vzz_axis": "at right angles to c", "isotope": "17O", "quadrupole_coupling_size_MHz": 9.89, "highest_NQR_line_MHz": 2.84}, "O2": {"Vzz_1e21_V_per_m2": -15.9, "asymmetry": 0.77, "Vzz_axis": "at right angles to c", "isotope": "17O", "quadrupole_coupling_size_MHz": 9.85, "highest_NQR_line_MHz": 2.7}, "O3": {"Vzz_1e21_V_per_m2": -14.9, "asymmetry": 0.84, "Vzz_axis": "at right angles to c", "isotope": "17O", "quadrupole_coupling_size_MHz": 9.22, "highest_NQR_line_MHz": 2.5}}}, "structure": {"cell": {"a": 4.581, "c": 9.201}, "sites": [["Ni", "2a", 0, 0, 0], ["Pd", "2a", 0, 0, 0.3327], ["Te", "2a", 0, 0, 0.6679], ["O", "4c", 0.1903, 0.1903, 0.5042], ["O", "4c", 0.1926, 0.1926, 0.829], ["O", "4c", 0.1997, 0.1997, 0.1664]], "relaxed_in": "r²SCAN+U (U = 2.4 eV on Ni)", "starting_structure": "a calculated one from the Alexandria database"}, "ground_state": {"method": "r²SCAN+U", "program": "our DFT code", "energy_above_hull_meV_per_atom": 0, "magnetic_order": "antiferromagnetic"}, "notes_on_the_results": {"notes": ["In 10²¹ V/m², Vzz comes out as +2.45 (asymmetry 0.51) at Pd. That isn't given as a value, since it's what is left of large parts that cancel, on which our codes have disagreed.", "By Löwdin's projections, O1's p orbital along the axis of Vzz holds 1.91 electrons, and the two across it 1.54 each on average; O2's p orbital along the axis of Vzz holds 1.92 electrons, and the two across it 1.55 each on average; O3's p orbital along the axis of Vzz holds 1.91 electrons, and the two across it 1.56 each on average. These counts move charge from anions to cations, so they compare only between sites with like neighbours, and to about 0.03 electron. In our tests such counts followed large changes of a gradient, but not always those of about 10%.", "Where the asymmetry is near 1, Vzz's sign and axis say little."]}, "run_times": {"this_property": ["Our DFT code, r²SCAN+U single point with electric field gradients (36 atoms, 96 k-points, spin-polarised): 2.2 min on 16 vCPUs (AMD EPYC).", "Our DFT code, r²SCAN+U single point (36 atoms, 96 k-points, spin-polarised): 2.8 min on 16 vCPUs (AMD EPYC).", "Together these used 80 vCPU-minutes."]}}